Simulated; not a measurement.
{"formula": "Cr3PdPt12", "space_group": "P4/mmm", "property": "relaxed structure and formation energy", "method": {"name": "r²SCAN", "program": "our DFT code", "known_error": "On magnetic metals in our tests, it missed measured formation enthalpies by 0.08 eV per atom and volumes by 2% on average. Its competing phases and elements may have used any of our builds. Put on one zero, their energies agreed within 0.13 meV per atom in nine of ten, but about one magnetic run in fifty ended in another state."}, "notes": ["A learned potential took the relaxation's first steps, and DFT finished it. No distortion of lower symmetry was looked for, except any that an order of spins or orbitals brings, so the crystal may be unstable against one.", "The values with spin–orbit coupling rest on a further run, with no atom moved and the spins started along c. All the others leave it out. In our tests on six compounds, our DFT code and VASP differed by 0.01 eV per atom on average in the coupling's effect on the formation energy.", "The hull is built from a list of measured and predicted phases of these elements, in the same method. Most of those were relaxed by a learned potential and then loosely by DFT, which in a few left the potential's cell as it was.", "In our tests the cohesive energies of 22 transition metals missed by 0.4 eV per atom on average, and a compound carries its elements' errors in proportion.", "The states at the Fermi level are averaged over about 0.1 eV.", "A label such as Cr1 counts that element's sites, in the structure's order.", "The formation energy is relative to antiferromagnetic bcc Cr, fcc Pd (ferromagnetic in r²SCAN, unlike the real metal; the moments lower that metal by about 10 meV per Pd atom) and fcc Pt.", "Our list of phases has no other structure of this formula, so none was compared.", "r²SCAN puts the magnetic metals Cr, Fe and Co too low in energy beside many of their compounds, so one that has been made can seem unstable, most of all where that element is among its competing phases. In our tests, the formation energies of CoSb, Co₂P, Zr₂Co, HfCo₂, FeGe, FeSi and Cr₃Si lay about 0.1 to 0.2 eV per atom above measured ones, but those of Pt's alloys with Cr or Fe (CrPt₃, FePt, FePt₃ and Fe₃Pt) lay about as far below.", "r²SCAN can give a metal moments that are too large, or that the real one lacks, and can choose the wrong order."], "structure": {"cell": {"a": 3.907, "c": 15.654}, "sites": [["Cr", "1a", 0, 0, 0], ["Cr", "2g", 0, 0, 0.2503], ["Pd", "1b", 0, 0, 0.5], ["Pt", "1c", 0.5, 0.5, 0], ["Pt", "1d", 0.5, 0.5, 0.5], ["Pt", "2h", 0.5, 0.5, 0.2485], ["Pt", "4i", 0, 0.5, 0.1249], ["Pt", "4i", 0, 0.5, 0.3715]], "relaxed_in": "r²SCAN", "before_relaxation": {"source": "a guess, made by putting other elements into another crystal's structure, and relaxing or resizing it with learned potentials", "space_group": "P4/mmm", "cell": {"a": 3.901, "c": 15.662}, "sites": [["Cr", "1a", 0, 0, 0], ["Cr", "2g", 0, 0, 0.2502], ["Pd", "1b", 0, 0, 0.5], ["Pt", "1c", 0.5, 0.5, 0], ["Pt", "1d", 0.5, 0.5, 0.5], ["Pt", "2h", 0.5, 0.5, 0.2482], ["Pt", "4i", 0, 0.5, 0.1248], ["Pt", "4i", 0, 0.5, 0.3714]]}}, "values": {"formation_energy_eV_per_atom": -0.268, "energy_above_hull_meV_per_atom": 0, "cohesive_energy_eV_per_atom": 5.44, "band_gap_eV": 0.0, "states_at_fermi_level_per_eV_per_atom": 1.26, "unenhanced_sommerfeld_coefficient_mJ_per_K2_per_mol_of_atoms": 2.97, "density_g_per_cm3": 18.1, "volume_Å3_per_atom": 14.93, "magnetic_order": "antiferromagnetic", "kind_of_order_is_decided_in_this_method": true, "net_moment_μB_per_formula_unit": 0.0, "formation_energy_with_spin_orbit_eV_per_atom": -0.258, "band_gap_with_spin_orbit_eV": 0.0, "states_at_fermi_level_with_spin_orbit_per_eV_per_atom": 1.2, "dimensions_of_bonding": 3, "is_polar": false, "nearest_neighbours_Å": {"Cr–Pt": 2.72, "Pt–Pt": 2.74, "Pd–Pt": 2.76}, "neighbours": {"Cr1 and Cr2": "12 Pt at 2.72 to 2.77 Å [cuboctahedron]", "Pd": "12 Pt (4 at 2.76 and 8 at 2.80 Å) [cuboctahedron]", "Pt1, Pt3 and Pt4": "4 Cr at 2.76 to 2.77 Å and 8 Pt at 2.74 to 2.76 Å [cuboctahedron]", "Pt2": "4 Pd at 2.76 Å and 8 Pt at 2.80 Å [cuboctahedron]", "Pt5": "2 Cr at 2.72 Å, 8 Pt (2 at 2.74, 4 at 2.76 and 2 at 2.80 Å) and 2 Pd at 2.80 Å [cuboctahedron]"}, "shortest_distances_of_other_pairs_Å": {"Cr–Cr": 3.91, "Pd–Pd": 3.91, "Cr–Pd": 3.91}, "lowest_mixture_of_other_formulas": [{"formula": "CrPt3", "space_group": "Pm-3m", "share_of_atoms": 0.5, "formation_energy_eV_per_atom": -0.334, "structure_is_from": "the Materials Project"}, {"formula": "CrPdPt6", "space_group": "P4/mmm", "share_of_atoms": 0.5, "formation_energy_eV_per_atom": -0.202, "structure_is_from": "Alexandria"}], "energy_above_that_mixture_meV_per_atom": 0}, "notes_on_the_results": {"notes": ["The relaxed crystal is itself among the listed phases, one built by analogy with a form of Mn₃PdPt₁₂."]}, "run_times": {"relaxation_and_ground_state": ["The learned potential PET-OMat, first guess at the structure, which DFT may not use (16 atoms): 11 s on 4 vCPUs (AMD EPYC).", "Our DFT code, r²SCAN single point, 5 runs (16 atoms, spin-polarised): from 15 s (32 k-points) to 71 s (196 k-points, light settings) on 4 vCPUs, summing to 4.0 min.", "Our DFT code, r²SCAN single point, 14 runs (spin-polarised): from 13 s (16 atoms, 256 k-points, light settings) to 74 s (32 atoms, 432 k-points) on 16 vCPUs, summing to 8.1 min.", "Our DFT code, r²SCAN relaxation, 4 runs (spin-polarised): from 19 s (16 atoms, 196 k-points, 5 steps) to 72 s (16 atoms, 864 k-points, 4 steps) on 16 vCPUs (AMD EPYC), summing to 3.0 min.", "Our DFT code, r²SCAN single point with band energies (32 atoms, 432 k-points, bands at 69 k-points, spin-polarised): 1.8 min on 16 vCPUs (AMD EPYC).", "Our DFT code, r²SCAN single point with density of states (32 atoms, 36 k-points, 288-point k-mesh for the density of states, spin-polarised): 67 s on 16 vCPUs (AMD EPYC).", "Our DFT code, r²SCAN+SOC single point with density of states (32 atoms, 36 k-points, 288-point k-mesh for the density of states): 2.4 min on 16 vCPUs (AMD EPYC).", "Together these used 4.6 vCPU-hours."]}}